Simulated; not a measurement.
{"step": "Ti(CH3)Cl3* → TiCl3* + CH3*", "covered_by": "CH3*, 12 in the cell, or 8.8 a nm²", "face": "C54-TiSi₂(111)", "about": "Part of a network of reactions for the thermal atomic layer deposition of TiSi2 on itself. The slab was cut from the crystal at rev-vdW-DF2's lattice (a = 4.805, b = 8.267, c = 8.541 Å), and is 6.9 Å thick, with its lowest 42% of atoms held and Si outermost. In rev-vdW-DF2 it had the lowest surface energy of 26 endings of 9 low-index faces that aren't polar, each in its smallest cell, at chemical potentials midway between those of the film's equilibria with its two neighbouring solids. In rev-vdW-DF2's tests of this slab with Cl, CO and an adatom, a finer k-mesh than the energies' moved an energy of adsorption by up to 0.01 eV (1.1%), a wider cell (where the site was the same) by 0.006 eV (0.5%), and more held layers by 0.04 eV (3.5%), where the percentages are of those energies' mean size. The film is taken to be this form of the crystal, though it may grow in another, or be amorphous.", "method": "Plane-wave PAW DFT in our DFT code. rev-vdW-DF2 made the structures and vibrations, from starts that learned potentials proposed, and r²SCAN+rVV10, optB88-vdW and RPBE are single points on those structures. optB88-vdW is close kin to rev-vdW-DF2, so their agreement shows little. RPBE has no dispersion, so it binds large fragments too weakly, to the slab and to each other. A star marks what is adsorbed. Energies are electronic, with no zero-point energy unless they say so. PET-MAD ran with D3 dispersion. The slab is Ti24Si48, with its lowest 30 atoms held, in a cell of 1.36 nm² by 25 Å, with a dipole correction. Its k-mesh is 2×2 shifted for structures and 3×3 for energies, which are extrapolated from a Gaussian smearing of 0.2 eV. Each energy had a search for lower electronic states. rev-vdW-DF2's also tested for a magnet, and the other methods have spin only where it found one. In a bond or a structure the slab's atoms are marked (s) and the layer's (l), and z is from the slab's highest atom under the layer alone. Atoms count as bonded within 1.22 times the sum of their covalent radii plus 0.1 Å, and hollows of different stacking aren't told apart. Wavenumbers are with the slab held still, so by the reduced mass the stretch of a bond to one of its atoms is too low, by up to about half where that atom is much the lighter. The layer is held still too, so the stretch of a heavy atom's bond to one of its light atoms can be several times too low. The layer's copies are spectators, and whatever the equation names is added to them. Every structure has that same count, which stay whole on the slab but are arranged anew, and its energy is taken against the layer alone, as its own search arranged it, which needn't be the lowest way. What is added can squeeze the spectators into the rest of a small cell, which can cost more than on a wide face at this coverage. Only a metal atom that is added, bare or in a complex, may bond to spectators, and not if one of its ligands is their like. Any other bond to one counts as another species, and so as another step. Whether such a layer would form, or last at a process's temperature, isn't tested here. Each reactant and product is at its lowest found, in a cell of its own with the whole layer. But Ti(CH3)Cl3* was sought by landing the free molecule, so a lower form may lie behind a barrier. A path may pass through such a form, and the values still count from the given one.", "the_layer_alone_in_rev-vdW-DF2": {"copies_by_their_bonds": {"C to 1 Si": 8, "C to 1 Si and 1 Ti; H to 1 Ti": 4}, "it_rebuilds_the_face": "It moves atoms of the slab by up to about 1.4 Å."}, "search": "The learned potential PET-MAD began 18 scans and 40 guesses with the bonds half made, tried tops in 112 further arrangements of the spectators, and refined the lowest. DFT tried 1 of its lowest paths, and a lower one may exist. Moves between sites, of the spectators too, are taken to be faster than the step.", "known_errors": ["Against 15 barriers of small molecules on Ru, Rh, Ir and NiAl, derived from measurements (three are those of functionals that match molecular beams, one of them RPBE), the mean absolute error was 0.41 eV (46% of the mean size) in rev-vdW-DF2, 0.50 (55%) in r²SCAN+rVV10, 0.35 (39%) in optB88-vdW and 0.16 (18%) in RPBE. On average rev-vdW-DF2 put the 7 from the gas 0.56 eV (77%) too low, the 5 splittings on the surface 0.29 eV (31%) too low and the 3 recombinations 0.28 eV (22%) too high. In rev-vdW-DF2, 29 differences between them of over 0.2 eV (0.87 on average) were 58% off, and 86% had the right sign. So rev-vdW-DF2 missed our pass mark (0.2 eV and 25%, with differences under 50% off and 85% right in sign). RPBE met it. Trends between faces are barely tested. No measured case had a halogen, a precursor or a large ligand, or was on Mo or a silicide.", "In all 26 whole reactions that were checked against tabulated enthalpies (of metal halides, carbonyls and RuO₄), all four methods put the way from the gaseous precursor to the film too far uphill, by a mean 1.6 to 1.9 eV a molecule (47% to 57% of the mean size). Their spread doesn't show this error, and how it's shared among the steps is unknown.", "That check is of clean faces. Among spectators only two values were checked, water's binding among O on Ru and CO's barrier to burning among O on Rh (with 0.44 of a layer, against the measured 0.5), and the mean absolute error was 0.18 eV (20% of the mean size) in rev-vdW-DF2, 0.33 (37%) in r²SCAN+rVV10, 0.18 (21%) in optB88-vdW and 0.27 (30%) in RPBE. These are too few for a pass.", "A lower arrangement may exist. A fragment that is no step's reactant has seldom had such a start.", "Of 161 random states and tops on covered faces, a search twice as long from another seed found one lower by over 0.1 eV for 29 (18%), by 1.12 eV at most, and only a higher one for 25. It found one for 1 of the 2 that had none.", "In 14 random cases with no spin in the narrower cells, VASP's r²SCAN+rVV10 gave the saddles' heights over their two ends within 0.008 eV of this program's on average (1.0% of their mean size), and 0.04 eV at worst."], "outcome": "On the lowest proposed path DFT couldn't converge this step's saddle, so the barrier is only an estimate, which may be too high or too low. The top is no stationary point: DFT relaxed it with its reacting coordinates held where PET-MAD's path was highest, and with springs on any other bond within the adsorbate that was about to part. Its distances from the slab were held too, as a first relaxation slid away from that point or was otherwise unsound. ", "top_above_the_reactants_eV": {"clean": {"rev-vdW-DF2": 0.16, "r²SCAN+rVV10": 0.15, "optB88-vdW": 0.2, "RPBE": 0.42}}, "top_above_the_free_molecule_eV": {"clean": {"rev-vdW-DF2": -0.95, "r²SCAN+rVV10": -0.93, "optB88-vdW": -0.94, "RPBE": 0.51}}, "in_rev-vdW-DF2": {"apart": {"Ti(CH3)Cl3*": "it lies clear of the slab"}, "at_the_top": {"bonds_to_the_slab_Å": {"C2–Si(s)": [1.89], "C2–Ti(s)": [2.58], "H3–Ti(s)": [1.99]}, "own_bonds_Å": {"C2–H3": 1.15, "C2–H4": 1.1, "C2–H5": 1.1, "Ti1–Cl6": 2.22, "Ti1–Cl7": 2.23, "Ti1–Cl8": 2.23}, "bader_charge_e": -1.01, "bader_charges_e": {"Ti1": 1.56, "C2": -0.79, "H3": -0.04, "H4": 0.04, "H5": 0.04, "Cl6": -0.6, "Cl7": -0.61, "Cl8": -0.61}, "work_function_eV": {"the_layer_alone": 3.79, "with_it": 4.31}, "moment_of_the_cell_μB": 1.3, "wavenumbers_cm-1": "22 26 35 43 65 69 83 91 98 203 256 320 420 435 443 554 704 859 1267 1333 1467 2333 2962 3030", "to_the_nearest_spectators_Å": ["H3–H(l) 1.98", "H5–H(l) 2.06", "H3–C(l) 2.53"], "structure_Å": "Ti1 0.00 0.00 3.19; C2 -2.31 -1.12 0.62; H3 -3.06 -1.93 0.29; H4 -1.61 -1.70 1.24; H5 -2.89 -0.46 1.28; Cl6 2.04 0.70 3.71; Cl7 -1.74 1.39 3.31; Cl8 -0.30 -2.20 3.43; Ti(s) -3.02 -1.96 -1.71; Si(s) -1.33 -0.16 -0.68; H(l) -4.80 -2.04 1.22; H(l) -4.14 1.13 0.88; C(l) -2.99 -4.16 1.48"}}, "notes": ["Ti(CH3)Cl3* is bound differently on the clean face (Ti to 3 Si and 1 Ti; C to 1 Si; Cl to 1 Si), so the two faces' values are of unlike states.", "The two faces' tops are bound in unlike ways, so their difference includes a change of path.", "In RPBE the reactant lies above the free molecule at this structure, so barriers and rates from that state mean little there."], "doubts": ["Some of these results are doubtful; see the notes after them."], "notes_on_the_results": {"doubts": ["Ti(CH3)Cl3*, with the layer, moves an atom of the slab by about 1.43 Å, so it doesn't simply lie on the face as that was cut.", "In rev-vdW-DF2 1 of 5 starts of Ti(CH3)Cl3* didn't stay as they were. The lowest of those became TiCl3* + CH3*, 0.25 eV above the given state, which may be short-lived.", "On PET-MAD 12 of 112 starts of Ti(CH3)Cl3* broke up, so it may split where it reaches the slab, as most of those starts put it in a ready hole in the layer. Its state is only the lowest that stayed whole.", "In rev-vdW-DF2 1 of 5 starts of Ti(CH3)Cl3* on the clean face didn't stay as they were. The lowest of those became TiCl3* + CH3*, 0.35 eV below the given state, which may be short-lived.", "The top, with the layer, moves an atom of the slab by about 1.78 Å, so it doesn't simply lie on the face as that was cut.", "The clean face's top moves an atom of the slab by 0.83 Å, so it doesn't simply lie on the face as that was cut."]}, "run_times": ["a search for a fragment's layers with the learned potential PET-MAD (168 atoms): 6,295 s on 16 vCPUs (AMD EPYC).", "anneals by molecular dynamics, and relaxations with a learned potential, and not DFT (120 atoms): 109 s on one shared H100.", "relaxations with a learned potential, and not DFT (120 atoms): 1 s on one shared H100.", "rev-vdW-DF2 relaxation of a slab in our DFT code, 5 runs (120 atoms): 94 to 316 s each on 16 vCPUs (AMD EPYC, Intel Xeon).", "rev-vdW-DF2 single point on a slab in our DFT code, with a search for lower electronic states, 3 runs (120 atoms): 26 to 712 s each on 16 vCPUs (AMD EPYC, Intel Xeon).", "a search for a fragment's poses with the learned potential PET-MAD (80 atoms): 758 s on 16 vCPUs (AMD EPYC).", "a search for a step's saddles with the learned potential PET-MAD, 2 runs (80 to 128 atoms): 1,007 to 2,406 s each on 16 vCPUs (AMD EPYC).", "a search for a fragment's poses among spectators with the learned potential PET-MAD (128 atoms): 2,053 s on 16 vCPUs (Intel Xeon).", "rev-vdW-DF2 search for a saddle and its ends in our DFT code, with the learned potential PET-MAD choosing the steps (128 atoms): 4,866 s on 16 vCPUs (Intel Xeon).", "r²SCAN+rVV10 single point on a slab in our DFT code, with a search for lower electronic states (120 atoms): 132 s on 16 vCPUs (AMD EPYC).", "optB88-vdW single point on a slab in our DFT code, with a search for lower electronic states (120 atoms): 38 s on 16 vCPUs (AMD EPYC).", "RPBE single point on a slab in our DFT code, with a search for lower electronic states (120 atoms): 50 s on 16 vCPUs (Intel Xeon).", "rev-vdW-DF2 relaxation of a held top in our DFT code, with the learned potential PET-MAD choosing the steps (128 atoms): 110 s on 16 vCPUs (AMD EPYC).", "rev-vdW-DF2 single point on a slab in our DFT code, with a search for lower electronic states (128 atoms): 340 s on 32 vCPUs (Intel Xeon).", "r²SCAN+rVV10 single point on a slab in our DFT code, with a search for lower electronic states (128 atoms): 228 s on 32 vCPUs (AMD EPYC).", "optB88-vdW single point on a slab in our DFT code, with a search for lower electronic states (128 atoms): 139 s on 32 vCPUs (AMD EPYC).", "RPBE single point on a slab in our DFT code, with a search for lower electronic states (128 atoms): 307 s on 32 vCPUs (Intel Xeon).", "rev-vdW-DF2 force constants of an adsorbate by finite differences in our DFT code, 2 runs (128 atoms): 543 to 551 s each on 16 vCPUs (AMD EPYC)."]}